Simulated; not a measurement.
{"material": "amorphous Ta₂Zr₂O₉ on Ge", "family": "amorphous insulators on silicon, germanium and other cubic channels", "design": {"channel": "Ge", "host": "Ta", "guest": "Zr", "share": 0.5, "nitrogen": 0}, "what": "one periodic stack of amorphous Ta₂Zr₂O₉ and Ge(001), with two interfaces", "formula": "Ta18Zr18Ge88O97", "method": "A stack is periodic, with two abrupt interfaces on Ge(001), and has no native oxide, interlayer, hydrogen or fixed charge. The insulator has just enough extra anions to take the electrons of the faces' cut bonds. The insulator was melted and quenched between the faces by the learned potential PET-MAD, with every mass set to 25 u, under restraints that keep the channel whole, its back bonds free of anions, the anions apart and the film unpolarised. Then r²SCAN relaxed it for up to about eight steps at one k-point, with the channel's inner planes held, and lined up the two sides by the potentials at their atoms. The insulator's edges are medians over 6 cells of the glass alone, which PET-MAD quenched and r²SCAN relaxed. They are from PBE0 with 1/ε∞ of exact exchange, in one snapshot of PET-MAD's zero-point and 300 K vibrations. The channel's edges are HSE06's at r²SCAN's lattice, with the valence edge raised as spin–orbit coupling raises r²SCAN's. The code is our DFT code, but for the channel's lattice and spin–orbit shift and the glass's ε∞, which are VASP's.", "check_against_measurements": {"summary": "This method failed its check, against internal photoemission from one group on 12 channels and photoemission from seven groups on silicon. Between channels, a change in the insulator's conduction edge over the channel's valence edge was 0.68 eV off (root mean square), where 0.5 was allowed and predicting no change gives 0.70. A change of insulator was 0.69 eV off for electrons, against 0.64, and 0.87 for holes, against 0.92. Without silica, both were about twice as far off as predicting no change. Against internal photoemission, the conduction edges of insulators other than silica lay 0.5 eV too low on silicon, on average, and 0.5 eV too high on germanium. Barriers for holes were 0.7 eV too high on average, and Al₂O₃'s and HfO₂'s on silicon 0.9 to 2.3 eV too high. Nine of the alloy channels weren't compared, SiGe among them. The channel's gap, which the barrier for electrons subtracts, is unchecked, as are the density, the permittivity and the bonds.", "properties": {}}, "caveats": ["The potential feels no long-range field, and it sets where the ions near the interface end up, and so the interface's dipole. Melting eight pairs again in r²SCAN moved their mean barriers by up to 0.7 eV, and the standard errors leave that out.", "A stack has a gap if r²SCAN gives it over 0.3 eV at its one k-point. The others are averaged in, and the mean is unsound if they are the majority.", "By our own rule, a cell is partly crystallised if its cations' strongest Bragg peak is over half a perfect crystal's. Glassy ones have 0.15 to 0.4 of it, and some lie between.", "The hybrid's gaps of these glasses can miss those of real films by about 2 eV either way. Silica's is 9.9 eV against a measured 8.9 (Afanas'ev and Stesmans, 2000)."], "this_stack": {"electron_barrier_ev": 2.084, "hole_barrier_ev": 2.847, "r2scan_gap_at_one_k_point_ev": 0.839}, "mean_of_all_stacks": {"electron_barrier_ev": 1.91, "hole_barrier_ev": 3.024, "percent_with_a_gap": 100.0}, "partly_crystallised": false, "strongest_bragg_peak_of_the_cations": 0.218, "mean_atom_of_the_channel_faces": {"bonds_to_insulator_anions": 2.062, "bonds_to_insulator_cations": 0.0, "bonds_along_the_face": 0.0, "share_with_under_four_bonds": 0.0}, "largest_force_left_ev_angstrom": 0.069, "quench_ps": 13.8, "structure_from_learned_potential": {"lattice_angstrom": [[11.361, 0.0, 0.0], [0.0, 11.361, 0.0], [0.0, 0.0, 31.592]], "sites_fractional": [["Ge", 0.0187, 0.0383, 0.4556], ["Ge", 0.2365, 0.2462, 0.4472], ["Ge", 0.9809, 0.4573, 0.4489], ["Ge", 0.2849, 0.7613, 0.4496], ["Ge", 0.495, 0.9684, 0.4551], ["Ge", 0.7771, 0.2528, 0.4443], ["Ge", 0.5384, 0.5467, 0.4592], ["Ge", 0.7438, 0.7547, 0.4441], ["Ge", 0.1251, 0.3715, 0.3997], ["Ge", 0.3849, 0.1234, 0.4113], ["Ge", 0.1257, 0.8773, 0.4131], ["Ge", 0.3938, 0.6274, 0.4041], ["Ge", 0.6269, 0.381, 0.4118], ["Ge", 0.889, 0.1246, 0.3995], ["Ge", 0.6208, 0.8758, 0.4001], ["Ge", 0.8819, 0.6219, 0.4085], ["Ge", 0.0042, 0.2516, 0.3554], ["Ge", 0.2528, 0.0007, 0.3642], ["Ge", 0.0047, 0.752, 0.3636], ["Ge", 0.2554, 0.5045, 0.361], ["Ge", 0.5025, 0.2531, 0.364], ["Ge", 0.752, 0.0017, 0.3594], ["Ge", 0.5025, 0.7512, 0.3563], ["Ge", 0.7508, 0.5013, 0.3625], ["Ge", 0.125, 0.125, 0.3147], ["Ge", 0.375, 0.375, 0.3147], ["Ge", 0.125, 0.625, 0.3147], ["Ge", 0.375, 0.875, 0.3147], ["Ge", 0.625, 0.125, 0.3147], ["Ge", 0.875, 0.375, 0.3147], ["Ge", 0.625, 0.625, 0.3147], ["Ge", 0.875, 0.875, 0.3147], ["Ge", 0.0, 0.0, 0.2697], ["Ge", 0.25, 0.25, 0.2697], ["Ge", 0.0, 0.5, 0.2697], ["Ge", 0.25, 0.75, 0.2697], ["Ge", 0.5, 0.0, 0.2697], ["Ge", 0.75, 0.25, 0.2697], ["Ge", 0.5, 0.5, 0.2697], ["Ge", 0.75, 0.75, 0.2697], ["Ge", 0.125, 0.375, 0.2248], ["Ge", 0.375, 0.125, 0.2248], ["Ge", 0.125, 0.875, 0.2248], ["Ge", 0.375, 0.625, 0.2248], ["Ge", 0.625, 0.375, 0.2248], ["Ge", 0.875, 0.125, 0.2248], ["Ge", 0.625, 0.875, 0.2248], ["Ge", 0.875, 0.625, 0.2248], ["Ge", 0.0, 0.25, 0.1798], ["Ge", 0.25, 0.0, 0.1798], ["Ge", 0.0, 0.75, 0.1798], ["Ge", 0.25, 0.5, 0.1798], ["Ge", 0.5, 0.25, 0.1798], ["Ge", 0.75, 0.0, 0.1798], ["Ge", 0.5, 0.75, 0.1798], ["Ge", 0.75, 0.5, 0.1798], ["Ge", 0.125, 0.125, 0.1349], ["Ge", 0.375, 0.375, 0.1349], ["Ge", 0.125, 0.625, 0.1349], ["Ge", 0.375, 0.875, 0.1349], ["Ge", 0.625, 0.125, 0.1349], ["Ge", 0.875, 0.375, 0.1349], ["Ge", 0.625, 0.625, 0.1349], ["Ge", 0.875, 0.875, 0.1349], ["Ge", 0.9935, 0.0049, 0.0872], ["Ge", 0.248, 0.2509, 0.0887], ["Ge", 0.0122, 0.4927, 0.0906], ["Ge", 0.245, 0.748, 0.0899], ["Ge", 0.507, 0.9952, 0.0888], ["Ge", 0.7471, 0.2523, 0.0894], ["Ge", 0.5022, 0.5, 0.0899], ["Ge", 0.7436, 0.7579, 0.0872], ["Ge", 0.1351, 0.3768, 0.0389], ["Ge", 0.3769, 0.1213, 0.0489], ["Ge", 0.1172, 0.8718, 0.0455], ["Ge", 0.3732, 0.622, 0.0462], ["Ge", 0.6129, 0.3646, 0.0444], ["Ge", 0.8702, 0.1372, 0.0403], ["Ge", 0.6223, 0.8857, 0.0339], ["Ge", 0.877, 0.6173, 0.0539], ["Ge", 0.9739, 0.2885, 0.9954], ["Ge", 0.2607, 0.9853, 0.006], ["Ge", 0.9893, 0.736, 0.0048], ["Ge", 0.3006, 0.4673, 0.9945], ["Ge", 0.4864, 0.2332, 0.995], ["Ge", 0.722, 0.0626, 0.9867], ["Ge", 0.456, 0.7702, 0.9977], ["Ge", 0.7638, 0.4851, 0.01], ["O", 0.5697, 0.0139, 0.8888], ["O", 0.0793, 0.9691, 0.8954], ["Ta", 0.6955, 0.476, 0.8589], ["O", 0.5883, 0.966, 0.5008], ["Ta", 0.0738, 0.0792, 0.56], ["Ta", 0.124, 0.6049, 0.9153], ["O", 0.2508, 0.1761, 0.8916], ["O", 0.8692, 0.3993, 0.9802], ["O", 0.3826, 0.8994, 0.7956], ["O", 0.9277, 0.6642, 0.7042], ["Zr", 0.0381, 0.7495, 0.6592], ["Zr", 0.604, 0.8503, 0.8709], ["O", 0.9581, 0.0371, 0.5088], ["Zr", 0.9842, 0.9947, 0.8383], ["O", 0.2658, 0.69, 0.8052], ["O", 0.1484, 0.4962, 0.7798], ["Zr", 0.7924, 0.7674, 0.6083], ["O", 0.7736, 0.3224, 0.8837], ["O", 0.637, 0.3828, 0.8141], ["Ta", 0.2994, 0.5318, 0.8], ["O", 0.2739, 0.9242, 0.7149], ["O", 0.8686, 0.8787, 0.6532], ["Zr", 0.3726, 0.9422, 0.5601], ["O", 0.7569, 0.172, 0.748], ["O", 0.013, 0.6914, 0.884], ["O", 0.909, 0.8399, 0.8131], ["O", 0.6904, 0.6219, 0.8257], ["O", 0.2961, 0.408, 0.5623], ["O", 0.4164, 0.5724, 0.607], ["Ta", 0.504, 0.6334, 0.5626], ["Ta", 0.3292, 0.2348, 0.5602], ["O", 0.0247, 0.3738, 0.7242], ["O", 0.5244, 0.0104, 0.5876], ["O", 0.5611, 0.5035, 0.8905], ["O", 0.2611, 0.6385, 0.4851], ["O", 0.993, 0.1615, 0.8711], ["O", 0.9079, 0.2004, 0.6702], ["O", 0.8284, 0.4701, 0.7503], ["Ta", 0.4118, 0.1102, 0.8977], ["O", 0.067, 0.4786, 0.4954], ["O", 0.3165, 0.495, 0.8557], ["O", 0.2996, 0.1173, 0.7654], ["Ta", 0.3797, 0.2263, 0.7295], ["O", 0.4129, 0.0863, 0.695], ["Zr", 0.1439, 0.0061, 0.755], ["O", 0.6121, 0.5604, 0.7272], ["O", 0.6564, 0.6645, 0.5765], ["O", 0.5135, 0.8188, 0.7286], ["O", 0.7094, 0.6014, 0.9774], ["O", 0.7658, 0.0723, 0.8354], ["O", 0.3307, 0.9128, 0.6189], ["O", 0.4566, 0.6712, 0.9553], ["O", 0.8067, 0.8708, 0.4744], ["O", 0.4803, 0.5359, 0.5121], ["O", 0.465, 0.7412, 0.8639], ["Zr", 0.7492, 0.2582, 0.6911], ["Zr", 0.955, 0.342, 0.8714], ["Ta", 0.4245, 0.9501, 0.7422], ["O", 0.8803, 0.794, 0.969], ["O", 0.638, 0.8651, 0.8073], ["O", 0.7805, 0.0619, 0.9342], ["Zr", 0.0844, 0.2794, 0.6771], ["O", 0.4346, 0.7754, 0.5513], ["Ta", 0.1128, 0.1172, 0.9165], ["O", 0.8784, 0.4861, 0.8367], ["O", 0.96, 0.6425, 0.7861], ["O", 0.8084, 0.9327, 0.7469], ["O", 0.1558, 0.2188, 0.5493], ["O", 0.1375, 0.3943, 0.6353], ["O", 0.5444, 0.291, 0.7206], ["Ta", 0.5994, 0.1514, 0.5911], ["O", 0.1451, 0.9234, 0.8167], ["O", 0.1769, 0.6483, 0.655], ["Zr", 0.9658, 0.0276, 0.6513], ["O", 0.1836, 0.9633, 0.5535], ["O", 0.112, 0.1225, 0.6227], ["O", 0.3498, 0.8775, 0.9802], ["O", 0.1713, 0.5894, 0.5627], ["O", 0.6594, 0.1795, 0.6459], ["Ta", 0.9807, 0.4555, 0.7752], ["O", 0.2832, 0.3508, 0.4857], ["Zr", 0.2821, 0.8336, 0.8442], ["O", 0.5039, 0.2704, 0.5689], ["Zr", 0.6924, 0.1538, 0.8894], ["O", 0.0017, 0.3251, 0.8112], ["O", 0.762, 0.8889, 0.5605], ["O", 0.269, 0.5233, 0.9428], ["O", 0.5553, 0.0522, 0.7624], ["O", 0.6272, 0.8061, 0.9365], ["O", 0.76, 0.4253, 0.6736], ["Ta", 0.7683, 0.5744, 0.7018], ["O", 0.7422, 0.1293, 0.4746], ["O", 0.5261, 0.2225, 0.8798], ["O", 0.1714, 0.0662, 0.9698], ["O", 0.1075, 0.0989, 0.7009], ["O", 0.0022, 0.0724, 0.7848], ["O", 0.4159, 0.1258, 0.955], ["Zr", 0.5902, 0.714, 0.7736], ["O", 0.7937, 0.5832, 0.9001], ["Ta", 0.9083, 0.7847, 0.7535], ["Zr", 0.237, 0.5277, 0.6162], ["O", 0.2661, 0.2801, 0.6947], ["O", 0.9325, 0.0431, 0.5902], ["O", 0.7794, 0.7991, 0.8803], ["O", 0.2474, 0.7041, 0.8931], ["O", 0.0737, 0.6437, 0.9703], ["O", 0.9479, 0.6979, 0.6081], ["O", 0.8764, 0.3551, 0.4694], ["O", 0.6449, 0.6584, 0.4725], ["O", 0.1348, 0.1395, 0.4675], ["Zr", 0.55, 0.4259, 0.7626], ["O", 0.7249, 0.1265, 0.5559], ["O", 0.3769, 0.8726, 0.4749], ["O", 0.0396, 0.8588, 0.7291], ["O", 0.751, 0.7137, 0.7466], ["O", 0.3767, 0.3742, 0.769], ["O", 0.3681, 0.1052, 0.5262], ["Zr", 0.2551, 0.0276, 0.6547], ["O", 0.4069, 0.3608, 0.9767], ["O", 0.3506, 0.9625, 0.8813], ["O", 0.0175, 0.2453, 0.9433], ["O", 0.3295, 0.1584, 0.611], ["O", 0.7258, 0.6706, 0.6571], ["O", 0.1053, 0.9103, 0.6484], ["Ta", 0.7612, 0.7163, 0.9374], ["Zr", 0.8764, 0.674, 0.8447], ["Ta", 0.7154, 0.0364, 0.7775], ["O", 0.6271, 0.1871, 0.9705], ["Ta", 0.7529, 0.9921, 0.5149], ["O", 0.0683, 0.4582, 0.8967], ["Zr", 0.411, 0.6001, 0.9016], ["Ta", 0.2201, 0.5007, 0.5158], ["O", 0.4644, 0.5806, 0.785]]}, "structure_after_r2scan": {"lattice_angstrom": [[11.361, 0.0, 0.0], [0.0, 11.361, 0.0], [0.0, 0.0, 31.592]], "sites_fractional": [["Ge", 0.0128, 0.04, 0.4539], ["Ge", 0.2339, 0.2444, 0.4473], ["Ge", 0.9769, 0.4566, 0.4479], ["Ge", 0.2763, 0.7624, 0.4461], ["Ge", 0.4861, 0.9671, 0.4519], ["Ge", 0.7716, 0.2555, 0.443], ["Ge", 0.5266, 0.5495, 0.4578], ["Ge", 0.7357, 0.7518, 0.4444], ["Ge", 0.1237, 0.3715, 0.4001], ["Ge", 0.3814, 0.125, 0.4107], ["Ge", 0.1184, 0.8787, 0.4123], ["Ge", 0.3879, 0.6298, 0.4027], ["Ge", 0.6205, 0.3826, 0.4124], ["Ge", 0.8832, 0.1274, 0.399], ["Ge", 0.6182, 0.8744, 0.3995], ["Ge", 0.8783, 0.6228, 0.4093], ["Ge", 0.0035, 0.2505, 0.3551], ["Ge", 0.2501, 0.0005, 0.3638], ["Ge", 0.0014, 0.7505, 0.3628], ["Ge", 0.2533, 0.5033, 0.3599], ["Ge", 0.5009, 0.2531, 0.3632], ["Ge", 0.7507, 0.0008, 0.3586], ["Ge", 0.5012, 0.75, 0.3553], ["Ge", 0.7483, 0.5009, 0.3628], ["Ge", 0.125, 0.125, 0.3147], ["Ge", 0.375, 0.375, 0.3147], ["Ge", 0.125, 0.625, 0.3147], ["Ge", 0.375, 0.875, 0.3147], ["Ge", 0.625, 0.125, 0.3147], ["Ge", 0.875, 0.375, 0.3147], ["Ge", 0.625, 0.625, 0.3147], ["Ge", 0.875, 0.875, 0.3147], ["Ge", 0.0, 0.0, 0.2697], ["Ge", 0.25, 0.25, 0.2697], ["Ge", 0.0, 0.5, 0.2697], ["Ge", 0.25, 0.75, 0.2697], ["Ge", 0.5, 0.0, 0.2697], ["Ge", 0.75, 0.25, 0.2697], ["Ge", 0.5, 0.5, 0.2697], ["Ge", 0.75, 0.75, 0.2697], ["Ge", 0.125, 0.375, 0.2248], ["Ge", 0.375, 0.125, 0.2248], ["Ge", 0.125, 0.875, 0.2248], ["Ge", 0.375, 0.625, 0.2248], ["Ge", 0.625, 0.375, 0.2248], ["Ge", 0.875, 0.125, 0.2248], ["Ge", 0.625, 0.875, 0.2248], ["Ge", 0.875, 0.625, 0.2248], ["Ge", 0.0, 0.25, 0.1798], ["Ge", 0.25, 0.0, 0.1798], ["Ge", 0.0, 0.75, 0.1798], ["Ge", 0.25, 0.5, 0.1798], ["Ge", 0.5, 0.25, 0.1798], ["Ge", 0.75, 0.0, 0.1798], ["Ge", 0.5, 0.75, 0.1798], ["Ge", 0.75, 0.5, 0.1798], ["Ge", 0.125, 0.125, 0.1349], ["Ge", 0.375, 0.375, 0.1349], ["Ge", 0.125, 0.625, 0.1349], ["Ge", 0.375, 0.875, 0.1349], ["Ge", 0.625, 0.125, 0.1349], ["Ge", 0.875, 0.375, 0.1349], ["Ge", 0.625, 0.625, 0.1349], ["Ge", 0.875, 0.875, 0.1349], ["Ge", 0.994, 0.0031, 0.0875], ["Ge", 0.2464, 0.2513, 0.0891], ["Ge", 0.0112, 0.4943, 0.0909], ["Ge", 0.2444, 0.7465, 0.0896], ["Ge", 0.5054, 0.9957, 0.0892], ["Ge", 0.7463, 0.2521, 0.0896], ["Ge", 0.5011, 0.5003, 0.09], ["Ge", 0.743, 0.759, 0.0879], ["Ge", 0.1317, 0.377, 0.039], ["Ge", 0.3734, 0.1199, 0.049], ["Ge", 0.1149, 0.8685, 0.0443], ["Ge", 0.3735, 0.6223, 0.0455], ["Ge", 0.6107, 0.3641, 0.0444], ["Ge", 0.8687, 0.1349, 0.0408], ["Ge", 0.6207, 0.8856, 0.0335], ["Ge", 0.8741, 0.6177, 0.0541], ["Ge", 0.9693, 0.287, 0.9976], ["Ge", 0.2605, 0.9816, 0.0059], ["Ge", 0.9834, 0.7336, 0.0041], ["Ge", 0.2953, 0.4684, 0.9953], ["Ge", 0.4821, 0.233, 0.9961], ["Ge", 0.7208, 0.0622, 0.9873], ["Ge", 0.4583, 0.7689, 0.997], ["Ge", 0.7616, 0.4845, 0.0113], ["O", 0.5636, 0.0154, 0.8941], ["O", 0.07, 0.9679, 0.8949], ["Ta", 0.6824, 0.4757, 0.858], ["O", 0.5756, 0.972, 0.4987], ["Ta", 0.0568, 0.0841, 0.5587], ["Ta", 0.1142, 0.5997, 0.9142], ["O", 0.2421, 0.1731, 0.8918], ["O", 0.865, 0.3968, 0.9815], ["O", 0.3651, 0.8929, 0.7933], ["O", 0.9063, 0.6702, 0.7034], ["Zr", 0.0187, 0.7567, 0.6587], ["Zr", 0.5884, 0.8524, 0.873], ["O", 0.9518, 0.039, 0.5074], ["Zr", 0.974, 0.9941, 0.8385], ["O", 0.2469, 0.689, 0.8065], ["O", 0.129, 0.4951, 0.7826], ["Zr", 0.7725, 0.7764, 0.608], ["O", 0.7618, 0.3234, 0.8831], ["O", 0.6219, 0.3839, 0.8132], ["Ta", 0.2817, 0.5312, 0.8008], ["O", 0.2579, 0.9275, 0.7137], ["O", 0.8509, 0.8865, 0.6532], ["Zr", 0.3564, 0.9525, 0.5616], ["O", 0.737, 0.1742, 0.7471], ["O", 0.0024, 0.6861, 0.883], ["O", 0.8964, 0.8403, 0.8136], ["O", 0.676, 0.6219, 0.825], ["O", 0.2824, 0.4125, 0.5628], ["O", 0.4014, 0.5833, 0.6057], ["Ta", 0.4859, 0.6438, 0.5607], ["Ta", 0.3145, 0.239, 0.5561], ["O", 0.0105, 0.3834, 0.7219], ["O", 0.5117, 0.0153, 0.5871], ["O", 0.5481, 0.5015, 0.8898], ["O", 0.2473, 0.6397, 0.4813], ["O", 0.9845, 0.1617, 0.8712], ["O", 0.8908, 0.2081, 0.6701], ["O", 0.8092, 0.4722, 0.7486], ["Ta", 0.4045, 0.1109, 0.8981], ["O", 0.0638, 0.4743, 0.4947], ["O", 0.2993, 0.4949, 0.8565], ["O", 0.2827, 0.1184, 0.7647], ["Ta", 0.3632, 0.2271, 0.729], ["O", 0.3976, 0.0889, 0.6942], ["Zr", 0.1269, 0.0073, 0.7539], ["O", 0.5919, 0.5659, 0.7273], ["O", 0.6371, 0.6748, 0.5753], ["O", 0.502, 0.822, 0.728], ["O", 0.705, 0.5993, 0.978], ["O", 0.7482, 0.0767, 0.8355], ["O", 0.3159, 0.916, 0.6202], ["O", 0.4496, 0.6664, 0.9552], ["O", 0.7924, 0.8695, 0.4757], ["O", 0.4597, 0.5439, 0.5104], ["O", 0.4544, 0.7388, 0.864], ["Zr", 0.7318, 0.2654, 0.6903], ["Zr", 0.9425, 0.3399, 0.8689], ["Ta", 0.4091, 0.9504, 0.7411], ["O", 0.8743, 0.7918, 0.9683], ["O", 0.6199, 0.8677, 0.8091], ["O", 0.7793, 0.062, 0.9349], ["Zr", 0.0693, 0.2848, 0.6752], ["O", 0.4159, 0.7861, 0.5499], ["Ta", 0.1049, 0.1151, 0.9174], ["O", 0.8639, 0.4876, 0.8362], ["O", 0.9413, 0.6436, 0.7849], ["O", 0.7902, 0.9356, 0.7486], ["O", 0.1392, 0.2223, 0.548], ["O", 0.123, 0.4023, 0.6347], ["O", 0.5272, 0.2952, 0.7205], ["Ta", 0.5848, 0.1574, 0.5896], ["O", 0.1329, 0.9243, 0.8159], ["O", 0.1566, 0.6547, 0.6532], ["Zr", 0.9489, 0.0355, 0.651], ["O", 0.1679, 0.9693, 0.5544], ["O", 0.0957, 0.1322, 0.6233], ["O", 0.3534, 0.8774, 0.9799], ["O", 0.164, 0.5966, 0.56], ["O", 0.644, 0.1878, 0.6446], ["Ta", 0.9612, 0.4569, 0.7735], ["O", 0.2792, 0.3412, 0.4893], ["Zr", 0.2679, 0.8339, 0.8443], ["O", 0.4875, 0.2732, 0.5659], ["Zr", 0.6838, 0.1541, 0.8917], ["O", 0.9762, 0.3222, 0.8077], ["O", 0.7477, 0.8986, 0.5609], ["O", 0.2596, 0.5204, 0.9431], ["O", 0.5352, 0.0556, 0.7636], ["O", 0.6157, 0.8051, 0.9382], ["O", 0.7381, 0.4326, 0.6722], ["Ta", 0.7464, 0.5812, 0.7008], ["O", 0.7388, 0.1324, 0.4744], ["O", 0.5166, 0.2212, 0.8792], ["O", 0.1712, 0.058, 0.9683], ["O", 0.0885, 0.1017, 0.7008], ["O", 0.9883, 0.073, 0.7851], ["O", 0.4086, 0.1288, 0.9553], ["Zr", 0.5717, 0.7177, 0.775], ["O", 0.7784, 0.5844, 0.8996], ["Ta", 0.8894, 0.7877, 0.7534], ["Zr", 0.2231, 0.5355, 0.6147], ["O", 0.2504, 0.2793, 0.6933], ["O", 0.9167, 0.0512, 0.5899], ["O", 0.7639, 0.7989, 0.8806], ["O", 0.2364, 0.7039, 0.8936], ["O", 0.063, 0.6386, 0.9689], ["O", 0.9271, 0.7055, 0.6079], ["O", 0.8729, 0.3549, 0.4683], ["O", 0.6328, 0.6591, 0.4725], ["O", 0.1292, 0.1391, 0.4656], ["Zr", 0.5325, 0.4296, 0.7624], ["O", 0.7088, 0.1325, 0.5544], ["O", 0.3682, 0.8728, 0.4709], ["O", 0.0212, 0.8614, 0.7284], ["O", 0.7323, 0.7173, 0.747], ["O", 0.359, 0.3762, 0.7686], ["O", 0.3524, 0.1075, 0.5227], ["Zr", 0.2381, 0.0337, 0.6538], ["O", 0.3999, 0.3607, 0.978], ["O", 0.3498, 0.9615, 0.8784], ["O", 0.0115, 0.2382, 0.9461], ["O", 0.313, 0.155, 0.6063], ["O", 0.7035, 0.6792, 0.657], ["O", 0.0876, 0.9171, 0.6474], ["Ta", 0.751, 0.7156, 0.9381], ["Zr", 0.8627, 0.6749, 0.8447], ["Ta", 0.6968, 0.0412, 0.778], ["O", 0.6225, 0.1833, 0.9705], ["Ta", 0.7384, 0.9959, 0.5133], ["O", 0.0565, 0.4528, 0.8954], ["Zr", 0.3996, 0.5984, 0.9018], ["Ta", 0.2146, 0.504, 0.5143], ["O", 0.4463, 0.5824, 0.7855]]}, "definitions": "The barrier for holes is the channel's valence edge less the insulator's, and that for electrons is the insulator's conduction edge less the channel's. By our own rule, the glass's valence edge passes over one filled level for every 20 anions, which in oxides usually puts it 0.2 to 0.7 eV under the highest, and with nitrogen can put it further. Its conduction edge passes over up to as many empty levels that are spread over fewer than ten atoms.", "run_times": ["r²SCAN and HSE06 on the channel's crystal in our DFT code (8 atoms): 44 s on 16 vCPUs (Intel Xeon).", "melt, quench and vibrations of the glass with PET-MAD, 6 runs (104 atoms): 978 to 2,252 s each on 4 vCPUs (AMD EPYC, Intel Xeon).", "r²SCAN relaxation of the glass in our DFT code, 6 runs (104 atoms): 138 to 628 s each on 16 vCPUs (AMD EPYC, Intel Xeon).", "levels of the glass in our DFT code, once with HSE06 and twice with dielectric-dependent PBE0, 6 runs (104 atoms): 210 to 450 s each on 16 vCPUs (AMD EPYC).", "melt and quench of the insulator on the channel with PET-MAD, 10 runs (221 atoms): 665 to 1,558 s each on 16 vCPUs (AMD EPYC, Intel Xeon).", "r²SCAN relaxation of the stack in our DFT code, 10 runs (221 atoms): 251 to 601 s each on 16 vCPUs (AMD EPYC, Intel Xeon)."]}